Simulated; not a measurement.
{"formula": "Mg5Ag", "space_group": "Cm", "property": "relaxed structure and formation energy", "method": {"name": "r²SCAN", "program": "dft", "known_error": "On alloys and other crystals with few anions or none in our tests, it missed measured formation enthalpies by 0.05 eV per atom and volumes by 1.5% on average. Its competing phases and elements may have used any of our builds. Put on one zero, their energies agreed within 0.13 meV per atom in nine of ten, but about one magnetic run in fifty ended in another state."}, "notes": ["DFT took every step of the relaxation. No distortion of lower symmetry was looked for, except any that an order of spins or orbitals brings, so the crystal may be unstable against one.", "The hull is built from a list of measured and predicted phases of these elements, in the same method. Most of those were relaxed by a learned potential and then loosely by DFT, which in a few left the potential's cell as it was.", "In our tests the cohesive energies of 22 transition metals missed by 0.4 eV per atom on average, and a compound carries its elements' errors in proportion.", "The states at the Fermi level are averaged over about 0.1 eV.", "A label such as Mg1 counts that element's sites, in the structure's order.", "The formation energy is relative to hcp Mg and fcc Ag."], "structure": {"cell": {"a": 11.268, "b": 3.171, "c": 7.277, "beta": 105.5}, "sites": [["Mg", "2a", 0, 0, 0], ["Mg", "2a", 0.0323, 0, 0.6063], ["Mg", "2a", 0.3107, 0, 0.6881], ["Mg", "2a", 0.3609, 0, 0.2439], ["Mg", "2a", 0.6531, 0, 0.3377], ["Ag", "2a", 0.703, 0, 0.9384]], "relaxed_in": "r²SCAN", "before_relaxation": {"source": "a calculated one from the Alexandria database", "space_group": "Cm", "cell": {"a": 11.376, "b": 3.157, "c": 7.344, "beta": 104.43}, "sites": [["Mg", "2a", 0, 0, 0], ["Mg", "2a", 0.036, 0, 0.6119], ["Mg", "2a", 0.3122, 0, 0.6866], ["Mg", "2a", 0.366, 0, 0.2526], ["Mg", "2a", 0.6539, 0, 0.3369], ["Ag", "2a", 0.7081, 0, 0.946]]}}, "values": {"formation_energy_eV_per_atom": -0.053, "energy_above_hull_meV_per_atom": 39, "cohesive_energy_eV_per_atom": 1.96, "band_gap_eV": 0.0, "states_at_fermi_level_per_eV_per_atom": 0.3, "unenhanced_sommerfeld_coefficient_mJ_per_K2_per_mol_of_atoms": 0.7, "density_g_per_cm3": 3.04, "volume_Å3_per_atom": 20.88, "magnetic_order": "none", "dimensions_of_bonding": 3, "is_polar": true, "nearest_neighbours_Å": {"Mg–Ag": 2.91, "Mg–Mg": 2.98}, "neighbours": {"Mg1": "3 Ag (2 at 2.91 and 1 at 3.26 Å) and 9 Mg at 2.98 to 3.17 Å [anticuboctahedron]", "Mg2": "10 Mg at 2.98 to 3.24 Å and 2 Ag at 3.09 Å [anticuboctahedron]", "Mg3": "2 Ag at 2.91 Å and 10 Mg at 3.03 to 3.43 Å", "Mg4": "2 Ag at 2.92 Å and 10 Mg at 3.05 to 3.43 Å", "Mg5": "11 Mg at 3.04 to 3.18 Å and 1 Ag at 3.10 Å [anticuboctahedron]", "Ag": "10 Mg at 2.91 to 3.26 Å and 2 Ag at 3.17 Å [anticuboctahedron]"}, "lowest_mixture_of_other_formulas": [{"formula": "Mg26Ag7", "space_group": "Fm-3", "share_of_atoms": 0.786, "formation_energy_eV_per_atom": -0.117, "structure_is_from": "the Materials Project"}, {"formula": "Mg", "share_of_atoms": 0.214}], "energy_above_that_mixture_meV_per_atom": 39}, "notes_on_the_results": {"notes": ["Another structure of this formula, one from the Materials Project in space group P-62m, lies 8 meV per atom below the crystal. That structure has a formation energy of −0.062 eV per atom and 20.6 Å³ per atom, and is listed with 6 atoms in its primitive cell. On its own mesh of k-points, that structure's gap is zero in r²SCAN.", "No moments survive from a start with parallel spins."]}, "run_times": {"relaxation_and_ground_state": ["The learned potential PET-MAD, first guess at the structure, which DFT may not use (6 atoms): 10 s on 4 vCPUs (Intel Xeon).", "r²SCAN single point, 7 runs (6 atoms): from 7 s (288 k-points, light settings) to 35 s (768 k-points) on 4 vCPUs, summing to 2.0 min.", "r²SCAN relaxation, 6 runs (6 atoms): from 12 s (768 k-points, 6 steps) to 22 s (384 k-points, 16 steps) on 16 vCPUs, summing to 1.7 min.", "r²SCAN relaxation (6 atoms, 120 k-points, 5 steps): 19 s on 4 vCPUs (Intel Xeon).", "r²SCAN single point with band energies (6 atoms, 400 k-points, bands at 447 k-points): 13 s on 16 vCPUs (Intel Xeon).", "Together these used 41 vCPU-minutes."]}}